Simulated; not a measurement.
{"formula": "SrLaIr", "space_group": "P2_1/m", "property": "relaxed structure and formation energy", "method": {"name": "r²SCAN", "program": "our DFT code", "known_error": "On alloys and other crystals with few anions or none in our tests, it missed measured formation enthalpies by 0.05 eV per atom and volumes by 1.5% on average. Its competing phases and elements may have used one too. Put on one zero, their energies agreed within 0.13 meV per atom in nine of ten, but about one magnetic run in fifty ended in another state."}, "notes": ["The values with spin–orbit coupling rest on a further run, with no atom moved. All the others leave it out. In our tests on six compounds, our DFT code and VASP differed by 0.01 eV per atom on average in the coupling's effect on the formation energy.", "The hull is built from a list of measured and predicted phases of these elements, in the same method. Most of those were relaxed by a learned potential and then loosely by DFT, which in a few left the potential's cell as it was.", "In our tests the cohesive energies of 22 transition metals missed by 0.4 eV per atom on average, and a compound carries its elements' errors in proportion.", "The states at the Fermi level are averaged over about 0.1 eV.", "Our list of phases has no other structure of this formula, so none was compared."], "values": {"formation_energy_eV_per_atom": -0.511, "energy_above_hull_meV_per_atom": 23, "cohesive_energy_eV_per_atom": 4.79, "band_gap_eV": 0.0, "states_at_fermi_level_per_eV_per_atom": 0.43, "unenhanced_sommerfeld_coefficient_mJ_per_K2_per_mol_of_atoms": 1.0, "density_g_per_cm3": 7.21, "volume_Å3_per_atom": 32.15, "magnetic_order": "none", "formation_energy_with_spin_orbit_eV_per_atom": -0.48, "band_gap_with_spin_orbit_eV": 0.0, "states_at_fermi_level_with_spin_orbit_per_eV_per_atom": 0.4, "dimensions_of_bonding": 3, "is_polar": false, "nearest_neighbours_Å": {"La–Ir": 2.9, "Sr–Ir": 3.04}, "neighbours": {"Sr": "3 Ir (2 at 3.04 and 1 at 3.37 Å), 2 Sr at 3.57 Å and 2 La at 3.73 and 3.95 Å", "La": "4 Ir (1 at 2.90 and 3 at 2.96 Å), 4 La (2 at 3.69 and 2 at 3.78 Å) and 2 Sr at 3.73 and 3.95 Å", "Ir": "4 La (1 at 2.90 and 3 at 2.96 Å) and 3 Sr (2 at 3.04 and 1 at 3.37 Å)"}, "lowest_mixture_of_other_formulas": [{"formula": "La4Ir3", "space_group": "I-43d", "share_of_atoms": 0.389, "formation_energy_eV_per_atom": -0.76, "structure_is_by_analogy": true}, {"formula": "Sr6Ir", "space_group": "Pnma", "share_of_atoms": 0.389, "formation_energy_eV_per_atom": -0.158, "structure_is_from": "Alexandria"}, {"formula": "LaIr", "space_group": "P6_3/mmc", "share_of_atoms": 0.222, "formation_energy_eV_per_atom": -0.8, "structure_is_from": "Alexandria"}], "energy_above_that_mixture_meV_per_atom": 23}, "structure": {"cell": {"a": 5.554, "b": 4.667, "c": 7.674, "beta": 104.18}, "sites": [["Sr", "2e", 0.252, 0.25, 0.4286], ["La", "2e", 0.2351, 0.25, 0.9399], ["Ir", "2e", 0.6985, 0.25, 0.8147]], "relaxed_in": "r²SCAN", "before_relaxation": {"source": "a calculated one from the Alexandria database", "space_group": "P2_1/m", "cell": {"a": 5.675, "b": 4.625, "c": 7.724, "beta": 106.49}, "sites": [["Sr", "2e", 0.246, 0.25, 0.4334], ["La", "2e", 0.2341, 0.25, 0.9464], ["Ir", "2e", 0.6913, 0.25, 0.8136]]}}, "notes_on_the_results": {"notes": ["DFT reaches this structure both by itself and after a learned potential has taken the relaxation's first steps. No distortion of lower symmetry was looked for, except any that an order of spins or orbitals brings, so the crystal may be unstable against one.", "The formation energy is relative to fcc Sr (ferromagnetic in r²SCAN, unlike the real metal; the moments lower it by about 8 meV per atom), double hcp La and fcc Ir.", "No lower state came from starting with parallel spins."]}, "run_times": {"relaxation_and_ground_state": ["The learned potential PET-MAD, first guess at the structure, which DFT may not use (6 atoms): 9 s on 4 vCPUs (Intel Xeon).", "Our DFT code, r²SCAN single point, 6 runs (6 atoms): from 16 s (180 k-points, light settings) to 33 s (486 k-points) on 4 vCPUs (AMD EPYC), summing to 2.4 min.", "Our DFT code, r²SCAN relaxation (6 atoms, 200 k-points, 9 steps): 19 s on 16 vCPUs (AMD EPYC).", "Our DFT code, r²SCAN relaxation (6 atoms, 72 k-points, 4 steps): 9 s on 4 vCPUs (AMD EPYC).", "Our DFT code, r²SCAN single point with band energies (6 atoms, 240 k-points, bands at 327 k-points): 20 s on 16 vCPUs (AMD EPYC).", "Our DFT code, r²SCAN single point with density of states (6 atoms, 90 k-points, 720-point k-mesh for the density of states): 7 s on 16 vCPUs (AMD EPYC).", "Our DFT code, r²SCAN+SOC single point with density of states (6 atoms, 90 k-points, 720-point k-mesh for the density of states): 36 s on 16 vCPUs (AMD EPYC).", "Together these used 33 vCPU-minutes."]}}